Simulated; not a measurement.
{"formula": "K3InF7", "space_group": "Cm", "property": "refractive index and optical absorption", "method": {"name": "r²SCAN by independent particles, moved to HSE06's gap, without excitons, local fields, phonons or spin–orbit coupling", "program": "dft", "known_error": "We have no test on magnets, and in our tests on 54 other crystals with direct gaps over 1.2 eV, it missed the refractive index measured below the gap by 3% on average."}, "notes": ["Spin–orbit coupling, which is left out, may change the gap and this spectrum.", "The onsets share the error of HSE06's gap. We have no test on such magnets, and in our tests on 44 magnetic insulators of 3d metals HSE06 missed the measured gap by 0.7 eV on average.", "Coordinates of k are in the reciprocal axes of the conventional cell.", "The remaining notes are on the crystal's structure and ground state.", "Where the moments lie on non-metals, the gap in r²SCAN can be far narrower than a hybrid functional's.", "r²SCAN can choose the wrong magnetic order, or give one to a crystal that really has none."], "caution": "Some of these results are doubtful; see the notes after them.", "structure": {"cell": {"a": 8.8, "b": 9.347, "c": 6.006, "beta": 130.46}, "sites": [["K", "2a", 0, 0, 0], ["K", "4b", 0.0456, 0.2649, 0.5396], ["In", "2a", 0.4771, 0, 0.9809], ["F", "2a", 0.1917, 0, 0.5642], ["F", "2a", 0.3613, 0, 0.1882], ["F", "2a", 0.6488, 0, 0.8612], ["F", "4b", 0.2561, 0.3971, 0.4189], ["F", "4b", 0.4447, 0.2226, 0.9347]], "relaxed_in": "r²SCAN", "starting_structure": "a calculated one from the Alexandria database"}, "values": {"refractive_index_at_long_wavelengths": 1.44, "electronic_permittivity": 2.08, "refractive_index_at_589_nm": 1.46, "refractive_index_at_589_nm_by_polarisation": {"at 18° from a": 1.4, "at 58° from c": 1.44, "along b": 1.55}, "birefringence_at_long_wavelengths": 0.126, "birefringence_at_589_nm": 0.156, "abbe_number": 22, "onset_of_direct_absorption_at_1_per_μm_eV": 3.44, "onset_above_band_gap_eV": 0.04, "onset_of_direct_absorption_at_10_per_μm_eV": 3.55, "direct_absorption_at_589_nm_per_μm": 0, "efficiency_of_an_ideal_solar_cell_0.5_μm_thick_by_direct_absorption_percent": 1.5}, "ground_state": {"method": "r²SCAN", "program": "dft", "energy_above_hull_meV_per_atom": 38, "magnetic_order": "ferromagnetic", "kind_of_order_is_decided_in_this_method": false}, "notes_on_the_results": {"notes": ["Every transition is moved up by 1.83 eV, which makes the least direct gap 3.44 eV, as in HSE06. The band gap in HSE06 is 3.41 eV, and without phonons nothing is absorbed between the two.", "The transition across r²SCAN's least direct gap, at the zone-boundary point k = (0, 1, 0), is weak: its Kane energy 2|p|²/m is 0.09 eV, as a mean over polarisations. No transition at that point up to 3.0 eV higher has a mean Kane energy of 1 eV.", "Some polarisation reaches 1 per μm at 3.44 eV, and each has done so by 4.18 eV. But they don't all reach it at once until 8.51 eV.", "Up to 10 eV, the mean ε₂, smoothed by 0.1 eV, has peaks of 0.78 at 3.7 eV, 1.6 at 5.8 eV, 0.14 at 7.3 eV and 0.99 at 9.7 eV.", "The shift exceeds the gap that it corrects, so the strength of the absorption near the edge is uncertain. Where that absorption is strong, the index is uncertain too, even at long wavelengths. In a magnet one shift for all transitions is crude, and those within an ion's own shell, which colour many such crystals, are missing.", "The remaining notes are on the crystal's structure and ground state.", "The crystal's relaxation moved far from the starting structure.", "The magnetic order is undecided, since the lowest states are too close to rank with confidence.", "The gap depends on the order: in r²SCAN and on the same k-points, another state, with opposed spins and no net moment, has a gap that is 0.07 eV wider."]}, "run_times": {"this_property": ["HSE06 single point with band energies (11 atoms, 45 k-points, bands at 5 k-points, spin-polarised): 48 s on 16 vCPUs (Intel Xeon).", "r²SCAN single point with independent-particle optics (11 atoms, 6×6×6 k-mesh, 84 bands, k·p interpolation between the k-points, spin-polarised): 43 s on 16 vCPUs (Intel Xeon).", "r²SCAN single point with independent-particle optics (11 atoms, 6×6×6 k-mesh, 1 k-point for the optics, 18 empty bands, spin-polarised): 52 s on 16 vCPUs (Intel Xeon).", "Together these used 38 vCPU-minutes."]}}